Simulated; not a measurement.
{"material": "amorphous B₂O₃ on GaSb", "family": "amorphous insulators on silicon, germanium and other cubic channels", "design": {"channel": "GaSb", "host": "B", "guest": "B", "share": 0.3, "nitrogen": 0}, "what": "one periodic stack of amorphous B₂O₃ and GaSb(001), with two interfaces", "formula": "Ga48B80O132Sb40", "method": "A stack is periodic, with two abrupt interfaces on GaSb(001), and has no native oxide, interlayer, hydrogen or fixed charge. Both of the channel's faces end in Ga. The insulator has just enough extra anions to take the electrons of the faces' cut bonds. The insulator was melted and quenched between the faces by the learned potential PET-MAD, with every mass set to 25 u, under restraints that keep the channel whole, its back bonds free of anions, the anions apart and the film unpolarised. Then r²SCAN relaxed it for up to about eight steps at one k-point, with the channel's inner planes held, and lined up the two sides by the potentials at their atoms. The insulator's edges are medians over 6 cells of the glass alone, which PET-MAD quenched and r²SCAN relaxed. They are from PBE0 with 1/ε∞ of exact exchange, in one snapshot of PET-MAD's zero-point and 300 K vibrations. The channel's edges are HSE06's at r²SCAN's lattice, with the valence edge raised as spin–orbit coupling raises r²SCAN's. The code is our DFT code, but for the channel's lattice and spin–orbit shift and the glass's ε∞, which are VASP's.", "check_against_measurements": {"summary": "This method failed its check, against internal photoemission from one group on 12 channels and photoemission from seven groups on silicon. Between channels, a change in the insulator's conduction edge over the channel's valence edge was 0.68 eV off (root mean square), where 0.5 was allowed and predicting no change gives 0.70. A change of insulator was 0.69 eV off for electrons, against 0.64, and 0.87 for holes, against 0.92. Without silica, both were about twice as far off as predicting no change. Against internal photoemission, the conduction edges of insulators other than silica lay 0.5 eV too low on silicon, on average, and 0.5 eV too high on germanium. Barriers for holes were 0.7 eV too high on average, and Al₂O₃'s and HfO₂'s on silicon 0.9 to 2.3 eV too high. Nine of the alloy channels weren't compared, SiGe among them. The channel's gap, which the barrier for electrons subtracts, is unchecked, as are the density, the permittivity and the bonds.", "properties": {}}, "caveats": ["The potential feels no long-range field, and it sets where the ions near the interface end up, and so the interface's dipole. Melting eight pairs again in r²SCAN moved their mean barriers by up to 0.7 eV, and the standard errors leave that out.", "A stack has a gap if r²SCAN gives it over 0.3 eV at its one k-point. The others are averaged in, and the mean is unsound if they are the majority.", "By our own rule, a cell is partly crystallised if its cations' strongest Bragg peak is over half a perfect crystal's. Glassy ones have 0.15 to 0.4 of it, and some lie between.", "The hybrid's gaps of these glasses can miss those of real films by about 2 eV either way. Silica's is 9.9 eV against a measured 8.9 (Afanas'ev and Stesmans, 2000)."], "this_stack": {"electron_barrier_ev": 3.729, "hole_barrier_ev": 6.138, "r2scan_gap_at_one_k_point_ev": 1.128}, "mean_of_all_stacks": {"electron_barrier_ev": 4.149, "hole_barrier_ev": 5.718, "percent_with_a_gap": 80.0}, "partly_crystallised": false, "strongest_bragg_peak_of_the_cations": 0.12, "mean_atom_of_the_channel_faces": {"bonds_to_insulator_anions": 1.875, "bonds_to_insulator_cations": 0.062, "bonds_along_the_face": 0.0, "share_with_under_four_bonds": 0.125}, "largest_force_left_ev_angstrom": 0.236, "quench_ps": 13.8, "structure_from_learned_potential": {"lattice_angstrom": [[12.272, 0.0, 0.0], [0.0, 12.272, 0.0], [0.0, 0.0, 37.496]], "sites_fractional": [["Ga", 0.9895, 0.9897, 0.4038], ["Ga", 0.2615, 0.26, 0.4079], ["Ga", 0.0191, 0.5051, 0.4097], ["Ga", 0.2135, 0.6916, 0.4171], ["Ga", 0.5332, 0.0268, 0.4173], ["Ga", 0.7246, 0.2221, 0.414], ["Ga", 0.4698, 0.461, 0.4063], ["Ga", 0.7318, 0.7179, 0.3994], ["Sb", 0.1276, 0.3724, 0.3666], ["Sb", 0.3801, 0.1157, 0.3721], ["Sb", 0.1302, 0.8594, 0.3721], ["Sb", 0.3658, 0.6194, 0.3706], ["Sb", 0.6241, 0.363, 0.3694], ["Sb", 0.8676, 0.127, 0.3683], ["Sb", 0.6212, 0.8788, 0.3699], ["Sb", 0.8815, 0.6113, 0.3655], ["Ga", 0.9987, 0.2483, 0.3277], ["Ga", 0.2486, 0.9955, 0.3301], ["Ga", 0.9994, 0.7488, 0.3279], ["Ga", 0.2495, 0.4983, 0.3268], ["Ga", 0.4955, 0.2441, 0.3284], ["Ga", 0.7468, 0.996, 0.3276], ["Ga", 0.4973, 0.7506, 0.3295], ["Ga", 0.7455, 0.4947, 0.3276], ["Sb", 0.125, 0.125, 0.2864], ["Sb", 0.375, 0.375, 0.2864], ["Sb", 0.125, 0.625, 0.2864], ["Sb", 0.375, 0.875, 0.2864], ["Sb", 0.625, 0.125, 0.2864], ["Sb", 0.875, 0.375, 0.2864], ["Sb", 0.625, 0.625, 0.2864], ["Sb", 0.875, 0.875, 0.2864], ["Ga", 0.0, 0.0, 0.2455], ["Ga", 0.25, 0.25, 0.2455], ["Ga", 0.0, 0.5, 0.2455], ["Ga", 0.25, 0.75, 0.2455], ["Ga", 0.5, 0.0, 0.2455], ["Ga", 0.75, 0.25, 0.2455], ["Ga", 0.5, 0.5, 0.2455], ["Ga", 0.75, 0.75, 0.2455], ["Sb", 0.125, 0.375, 0.2046], ["Sb", 0.375, 0.125, 0.2046], ["Sb", 0.125, 0.875, 0.2046], ["Sb", 0.375, 0.625, 0.2046], ["Sb", 0.625, 0.375, 0.2046], ["Sb", 0.875, 0.125, 0.2046], ["Sb", 0.625, 0.875, 0.2046], ["Sb", 0.875, 0.625, 0.2046], ["Ga", 0.0, 0.25, 0.1636], ["Ga", 0.25, 0.0, 0.1636], ["Ga", 0.0, 0.75, 0.1636], ["Ga", 0.25, 0.5, 0.1636], ["Ga", 0.5, 0.25, 0.1636], ["Ga", 0.75, 0.0, 0.1636], ["Ga", 0.5, 0.75, 0.1636], ["Ga", 0.75, 0.5, 0.1636], ["Sb", 0.125, 0.125, 0.1227], ["Sb", 0.375, 0.375, 0.1227], ["Sb", 0.125, 0.625, 0.1227], ["Sb", 0.375, 0.875, 0.1227], ["Sb", 0.625, 0.125, 0.1227], ["Sb", 0.875, 0.375, 0.1227], ["Sb", 0.625, 0.625, 0.1227], ["Sb", 0.875, 0.875, 0.1227], ["Ga", 0.0076, 0.9907, 0.0826], ["Ga", 0.2467, 0.252, 0.0822], ["Ga", 0.0015, 0.5012, 0.0794], ["Ga", 0.2591, 0.7393, 0.0839], ["Ga", 0.4959, 0.0013, 0.0819], ["Ga", 0.7536, 0.2489, 0.0843], ["Ga", 0.5071, 0.4951, 0.0832], ["Ga", 0.7515, 0.7518, 0.0805], ["Sb", 0.1455, 0.3871, 0.0387], ["Sb", 0.3629, 0.1197, 0.0422], ["Sb", 0.133, 0.8577, 0.0442], ["Sb", 0.3837, 0.6171, 0.0428], ["Sb", 0.6348, 0.3724, 0.0434], ["Sb", 0.8778, 0.1232, 0.0448], ["Sb", 0.6297, 0.8903, 0.0407], ["Sb", 0.8713, 0.6257, 0.038], ["Ga", 0.9897, 0.2714, 0.012], ["Ga", 0.239, 0.99, 0.0014], ["Ga", 0.0096, 0.7429, 0.9996], ["Ga", 0.3295, 0.4591, 0.9972], ["Ga", 0.4986, 0.2474, 0.0087], ["Ga", 0.7231, 0.0523, 0.002], ["Ga", 0.5167, 0.7418, 0.0066], ["Ga", 0.7253, 0.5159, 0.9995], ["B", 0.0166, 0.7982, 0.7782], ["O", 0.5094, 0.8317, 0.5046], ["O", 0.6338, 0.6119, 0.9269], ["O", 0.0427, 0.5469, 0.6161], ["O", 0.461, 0.1582, 0.7433], ["O", 0.5163, 0.1866, 0.6848], ["O", 0.602, 0.1454, 0.9842], ["O", 0.7705, 0.986, 0.5309], ["O", 0.7603, 0.8657, 0.6375], ["B", 0.3286, 0.5265, 0.5931], ["O", 0.0791, 0.6638, 0.9668], ["B", 0.5502, 0.7605, 0.8318], ["B", 0.1412, 0.233, 0.8644], ["B", 0.3863, 0.0773, 0.8188], ["O", 0.799, 0.0665, 0.8975], ["O", 0.0729, 0.5739, 0.7752], ["B", 0.1398, 0.1646, 0.4695], ["O", 0.9558, 0.3121, 0.6117], ["B", 0.8706, 0.3812, 0.5953], ["O", 0.524, 0.4442, 0.5155], ["O", 0.8043, 0.7806, 0.8402], ["O", 0.202, 0.0107, 0.5903], ["B", 0.7439, 0.1792, 0.7763], ["B", 0.2381, 0.5093, 0.9295], ["B", 0.7384, 0.4012, 0.8676], ["O", 0.1492, 0.1254, 0.8733], ["O", 0.7867, 0.8893, 0.7893], ["O", 0.5222, 0.7462, 0.9577], ["B", 0.9123, 0.9596, 0.7137], ["O", 0.5818, 0.3984, 0.6035], ["B", 0.9984, 0.6175, 0.7515], ["B", 0.6748, 0.3477, 0.5947], ["O", 0.6265, 0.063, 0.9265], ["O", 0.1488, 0.1517, 0.6283], ["O", 0.7903, 0.0338, 0.9595], ["O", 0.4783, 0.9691, 0.6632], ["B", 0.2103, 0.4504, 0.51], ["O", 0.6213, 0.0943, 0.55], ["O", 0.7844, 0.7874, 0.5797], ["B", 0.8508, 0.6992, 0.5847], ["B", 0.8365, 0.3856, 0.6844], ["O", 0.3846, 0.815, 0.6397], ["O", 0.0526, 0.2706, 0.6661], ["B", 0.6944, 0.7686, 0.8387], ["O", 0.0394, 0.9662, 0.5046], ["B", 0.2788, 0.6215, 0.5378], ["B", 0.6976, 0.0152, 0.5564], ["O", 0.742, 0.4697, 0.9539], ["O", 0.6106, 0.8277, 0.8551], ["O", 0.2119, 0.2288, 0.4529], ["O", 0.1101, 0.18, 0.5047], ["O", 0.7963, 0.2948, 0.4487], ["O", 0.9383, 0.2022, 0.9016], ["O", 0.1418, 0.94, 0.8629], ["O", 0.1698, 0.8371, 0.4881], ["O", 0.4366, 0.961, 0.6015], ["B", 0.0237, 0.9956, 0.4698], ["B", 0.4198, 0.5412, 0.6821], ["B", 0.5723, 0.6247, 0.4404], ["O", 0.9121, 0.4346, 0.5678], ["O", 0.8291, 0.9167, 0.6937], ["O", 0.2774, 0.7857, 0.7959], ["O", 0.8952, 0.9905, 0.748], ["O", 0.3921, 0.0, 0.845], ["O", 0.3878, 0.9589, 0.9065], ["B", 0.7385, 0.9192, 0.5033], ["B", 0.0862, 0.0344, 0.8708], ["B", 0.4, 0.0323, 0.8797], ["O", 0.1353, 0.3877, 0.5977], ["O", 0.9671, 0.722, 0.7559], ["O", 0.9635, 0.8319, 0.8081], ["B", 0.3845, 0.81, 0.7315], ["O", 0.6858, 0.2579, 0.574], ["O", 0.4126, 0.1416, 0.8883], ["B", 0.8428, 0.9031, 0.6576], ["B", 0.4, 0.2188, 0.862], ["O", 0.7927, 0.8247, 0.4998], ["O", 0.7636, 0.3955, 0.7108], ["B", 0.521, 0.7303, 0.4915], ["B", 0.4338, 0.8667, 0.6678], ["B", 0.8523, 0.8321, 0.812], ["B", 0.9844, 0.6277, 0.6322], ["B", 0.4741, 0.2279, 0.7151], ["O", 0.559, 0.722, 0.4569], ["O", 0.0981, 0.0353, 0.9775], ["O", 0.4391, 0.8203, 0.7006], ["O", 0.6219, 0.6264, 0.9913], ["O", 0.525, 0.5297, 0.4569], ["O", 0.1295, 0.9699, 0.6482], ["B", 0.8023, 0.5416, 0.4842], ["B", 0.7823, 0.7441, 0.4748], ["O", 0.4236, 0.3053, 0.4858], ["B", 0.5602, 0.0869, 0.9542], ["O", 0.6342, 0.6964, 0.8178], ["O", 0.3947, 0.4407, 0.5991], ["O", 0.1062, 0.602, 0.4312], ["O", 0.2735, 0.8288, 0.7338], ["B", 0.1381, 0.2, 0.6606], ["O", 0.114, 0.8401, 0.7694], ["B", 0.7513, 0.8716, 0.601], ["O", 0.7472, 0.0699, 0.7803], ["B", 0.4769, 0.0174, 0.6301], ["O", 0.3961, 0.1869, 0.8271], ["B", 0.6962, 0.5176, 0.9247], ["O", 0.6501, 0.9481, 0.4831], ["O", 0.9202, 0.3158, 0.9734], ["O", 0.2361, 0.5424, 0.6141], ["B", 0.1384, 0.4952, 0.6097], ["O", 0.2936, 0.841, 0.5851], ["B", 0.1231, 0.8363, 0.8695], ["B", 0.1066, 0.2668, 0.5264], ["O", 0.942, 0.9301, 0.6423], ["B", 0.8679, 0.5182, 0.5465], ["O", 0.1387, 0.8776, 0.5498], ["B", 0.0786, 0.3509, 0.816], ["B", 0.0293, 0.9569, 0.6634], ["B", 0.0309, 0.9574, 0.9733], ["O", 0.2995, 0.4606, 0.9036], ["B", 0.1168, 0.8931, 0.5145], ["O", 0.2497, 0.3422, 0.7178], ["B", 0.5159, 0.535, 0.495], ["O", 0.0752, 0.2601, 0.836], ["O", 0.365, 0.0499, 0.7846], ["O", 0.1283, 0.5221, 0.926], ["O", 0.958, 0.3983, 0.4374], ["B", 0.0769, 0.4762, 0.7907], ["O", 0.9978, 0.3924, 0.7934], ["B", 0.8085, 0.983, 0.7709], ["B", 0.9036, 0.1002, 0.8921], ["O", 0.0566, 0.2503, 0.5598], ["O", 0.3058, 0.9355, 0.9628], ["O", 0.1107, 0.7427, 0.8793], ["O", 0.6234, 0.6117, 0.4097], ["O", 0.9573, 0.5522, 0.7254], ["O", 0.7943, 0.4879, 0.453], ["B", 0.374, 0.8704, 0.6082], ["O", 0.3611, 0.3706, 0.4298], ["O", 0.4135, 0.3453, 0.9863], ["O", 0.9688, 0.8752, 0.9738], ["B", 0.9452, 0.5581, 0.6896], ["B", 0.9573, 0.2885, 0.6495], ["O", 0.2908, 0.7204, 0.4576], ["O", 0.93, 0.3904, 0.9152], ["O", 0.0147, 0.9736, 0.6993], ["O", 0.1586, 0.4316, 0.8126], ["B", 0.2387, 0.2303, 0.7182], ["O", 0.2872, 0.5403, 0.9605], ["O", 0.534, 0.2577, 0.5338], ["O", 0.7709, 0.3889, 0.6092], ["O", 0.8937, 0.4739, 0.672], ["B", 0.2127, 0.9087, 0.5744], ["B", 0.3523, 0.3686, 0.467], ["O", 0.981, 0.4976, 0.9656], ["O", 0.7182, 0.4007, 0.7711], ["B", 0.3884, 0.775, 0.794], ["O", 0.9777, 0.0273, 0.8785], ["O", 0.1419, 0.3678, 0.5186], ["B", 0.7457, 0.3409, 0.7418], ["O", 0.4765, 0.9548, 0.4557], ["O", 0.8455, 0.6172, 0.5601], ["O", 0.8498, 0.4868, 0.5127], ["B", 0.0625, 0.565, 0.9519], ["B", 0.5929, 0.6615, 0.9559], ["B", 0.1604, 0.0408, 0.6218], ["B", 0.7398, 0.0551, 0.9279], ["O", 0.508, 0.6346, 0.5106], ["O", 0.482, 0.5766, 0.6597], ["O", 0.2, 0.5435, 0.5294], ["O", 0.7247, 0.2399, 0.8064], ["O", 0.5022, 0.1256, 0.6254], ["O", 0.4531, 0.3071, 0.6398], ["B", 0.4963, 0.3355, 0.5115], ["O", 0.7946, 0.7636, 0.4402], ["O", 0.2054, 0.1768, 0.6883], ["O", 0.7613, 0.6425, 0.4897], ["B", 0.7169, 0.3514, 0.804], ["O", 0.7569, 0.2296, 0.7438], ["B", 0.3839, 0.9804, 0.942], ["O", 0.3461, 0.5981, 0.566], ["B", 0.2213, 0.8171, 0.766], ["O", 0.3861, 0.3249, 0.871], ["O", 0.0903, 0.0753, 0.4532], ["O", 0.4447, 0.3358, 0.718], ["O", 0.9168, 0.6953, 0.6142], ["O", 0.7069, 0.4783, 0.8912], ["O", 0.9484, 0.9507, 0.4485], ["B", 0.8878, 0.3014, 0.8981], ["O", 0.4411, 0.7809, 0.7618], ["O", 0.9883, 0.6388, 0.669], ["B", 0.5445, 0.9141, 0.4804], ["B", 0.613, 0.2034, 0.552], ["B", 0.2923, 0.3668, 0.8851], ["O", 0.4567, 0.0518, 0.9586], ["O", 0.1959, 0.3091, 0.8834], ["O", 0.6219, 0.1345, 0.4308], ["B", 0.2479, 0.7562, 0.4883], ["B", 0.0584, 0.3182, 0.5872], ["O", 0.4432, 0.7612, 0.8251], ["O", 0.2668, 0.1698, 0.7472], ["O", 0.2853, 0.7167, 0.5206], ["B", 0.4931, 0.2076, 0.6497], ["O", 0.6975, 0.9619, 0.5886], ["O", 0.8627, 0.2882, 0.6679], ["B", 0.9436, 0.4014, 0.9509], ["B", 0.8514, 0.3898, 0.446], ["O", 0.3523, 0.5007, 0.7062], ["O", 0.8005, 0.3114, 0.8763], ["B", 0.3644, 0.1274, 0.7581], ["B", 0.4762, 0.3822, 0.6137], ["O", 0.2882, 0.4432, 0.484], ["B", 0.3491, 0.3904, 0.7144], ["O", 0.7055, 0.4145, 0.8333]]}, "structure_after_r2scan": {"lattice_angstrom": [[12.272, 0.0, 0.0], [0.0, 12.272, 0.0], [0.0, 0.0, 37.496]], "sites_fractional": [["Ga", 0.977, 0.9716, 0.4053], ["Ga", 0.2738, 0.2768, 0.4024], ["Ga", 0.0232, 0.5108, 0.4078], ["Ga", 0.2167, 0.6964, 0.4141], ["Ga", 0.5403, 0.0311, 0.4157], ["Ga", 0.7242, 0.2352, 0.4123], ["Ga", 0.4733, 0.4698, 0.404], ["Ga", 0.7534, 0.7428, 0.3953], ["Sb", 0.1274, 0.3768, 0.3649], ["Sb", 0.381, 0.1163, 0.3728], ["Sb", 0.1269, 0.8587, 0.3719], ["Sb", 0.3689, 0.6234, 0.3687], ["Sb", 0.6232, 0.3685, 0.3671], ["Sb", 0.8686, 0.1248, 0.3711], ["Sb", 0.6231, 0.8866, 0.3678], ["Sb", 0.8873, 0.6152, 0.3638], ["Ga", 0.998, 0.2456, 0.328], ["Ga", 0.2478, 0.997, 0.33], ["Ga", 0.0025, 0.7505, 0.3261], ["Ga", 0.2524, 0.5012, 0.3256], ["Ga", 0.4953, 0.2444, 0.3278], ["Ga", 0.751, 0.0019, 0.3267], ["Ga", 0.4999, 0.7527, 0.3287], ["Ga", 0.7479, 0.4983, 0.327], ["Sb", 0.125, 0.125, 0.2864], ["Sb", 0.375, 0.375, 0.2864], ["Sb", 0.125, 0.625, 0.2864], ["Sb", 0.375, 0.875, 0.2864], ["Sb", 0.625, 0.125, 0.2864], ["Sb", 0.875, 0.375, 0.2864], ["Sb", 0.625, 0.625, 0.2864], ["Sb", 0.875, 0.875, 0.2864], ["Ga", 0.0, 0.0, 0.2455], ["Ga", 0.25, 0.25, 0.2455], ["Ga", 0.0, 0.5, 0.2455], ["Ga", 0.25, 0.75, 0.2455], ["Ga", 0.5, 0.0, 0.2455], ["Ga", 0.75, 0.25, 0.2455], ["Ga", 0.5, 0.5, 0.2455], ["Ga", 0.75, 0.75, 0.2455], ["Sb", 0.125, 0.375, 0.2046], ["Sb", 0.375, 0.125, 0.2046], ["Sb", 0.125, 0.875, 0.2046], ["Sb", 0.375, 0.625, 0.2046], ["Sb", 0.625, 0.375, 0.2046], ["Sb", 0.875, 0.125, 0.2046], ["Sb", 0.625, 0.875, 0.2046], ["Sb", 0.875, 0.625, 0.2046], ["Ga", 0.0, 0.25, 0.1636], ["Ga", 0.25, 0.0, 0.1636], ["Ga", 0.0, 0.75, 0.1636], ["Ga", 0.25, 0.5, 0.1636], ["Ga", 0.5, 0.25, 0.1636], ["Ga", 0.75, 0.0, 0.1636], ["Ga", 0.5, 0.75, 0.1636], ["Ga", 0.75, 0.5, 0.1636], ["Sb", 0.125, 0.125, 0.1227], ["Sb", 0.375, 0.375, 0.1227], ["Sb", 0.125, 0.625, 0.1227], ["Sb", 0.375, 0.875, 0.1227], ["Sb", 0.625, 0.125, 0.1227], ["Sb", 0.875, 0.375, 0.1227], ["Sb", 0.625, 0.625, 0.1227], ["Sb", 0.875, 0.875, 0.1227], ["Ga", 0.005, 0.9934, 0.0815], ["Ga", 0.2455, 0.2516, 0.0828], ["Ga", 0.0002, 0.5035, 0.0796], ["Ga", 0.2572, 0.7408, 0.0831], ["Ga", 0.4944, 0.0025, 0.0818], ["Ga", 0.7501, 0.2525, 0.0835], ["Ga", 0.5047, 0.4977, 0.0828], ["Ga", 0.7501, 0.7537, 0.0806], ["Sb", 0.1425, 0.3851, 0.0394], ["Sb", 0.3593, 0.1209, 0.0415], ["Sb", 0.1324, 0.8607, 0.0419], ["Sb", 0.3769, 0.6139, 0.0415], ["Sb", 0.6296, 0.3748, 0.0415], ["Sb", 0.8702, 0.1258, 0.0424], ["Sb", 0.6282, 0.8935, 0.0396], ["Sb", 0.8701, 0.6286, 0.0373], ["Ga", 0.9854, 0.2749, 0.0108], ["Ga", 0.2281, 0.0022, 0.9988], ["Ga", 0.9987, 0.7551, 0.9981], ["Ga", 0.3138, 0.4555, 0.9961], ["Ga", 0.4872, 0.2542, 0.0073], ["Ga", 0.7127, 0.0578, 0.9991], ["Ga", 0.5111, 0.7437, 0.0087], ["Ga", 0.7218, 0.5217, 0.9989], ["B", 0.0123, 0.8278, 0.7751], ["O", 0.5444, 0.8326, 0.5025], ["O", 0.6235, 0.6236, 0.9268], ["O", 0.052, 0.625, 0.6063], ["O", 0.5053, 0.1927, 0.7427], ["O", 0.5491, 0.2214, 0.6821], ["O", 0.587, 0.1486, 0.9819], ["O", 0.7731, 0.9966, 0.5343], ["O", 0.7234, 0.8972, 0.64], ["B", 0.3418, 0.5672, 0.5918], ["O", 0.0499, 0.6951, 0.9578], ["B", 0.5467, 0.7406, 0.8322], ["B", 0.1168, 0.2473, 0.8648], ["B", 0.3983, 0.1025, 0.8117], ["O", 0.7757, 0.0882, 0.8939], ["O", 0.0658, 0.5928, 0.7745], ["B", 0.1649, 0.2162, 0.4722], ["O", 0.9548, 0.3637, 0.6099], ["B", 0.8625, 0.4251, 0.5942], ["O", 0.5236, 0.4435, 0.5031], ["O", 0.794, 0.7626, 0.8155], ["O", 0.145, 0.0209, 0.5855], ["B", 0.7171, 0.2232, 0.7736], ["B", 0.2136, 0.5183, 0.9279], ["B", 0.7508, 0.4359, 0.866], ["O", 0.1252, 0.1379, 0.8706], ["O", 0.7536, 0.9322, 0.7886], ["O", 0.5085, 0.7489, 0.9593], ["B", 0.8778, 0.0026, 0.7145], ["O", 0.5741, 0.4367, 0.5896], ["B", 0.005, 0.642, 0.7482], ["B", 0.6665, 0.3761, 0.5867], ["O", 0.6062, 0.0718, 0.9234], ["O", 0.1306, 0.1792, 0.6205], ["O", 0.774, 0.0466, 0.9551], ["O", 0.4677, 0.0195, 0.6689], ["B", 0.2131, 0.4932, 0.5035], ["O", 0.6231, 0.1157, 0.5433], ["O", 0.752, 0.8193, 0.582], ["B", 0.8271, 0.7384, 0.5846], ["B", 0.8391, 0.4266, 0.6815], ["O", 0.3524, 0.867, 0.6577], ["O", 0.0617, 0.3079, 0.6607], ["B", 0.6899, 0.7432, 0.8254], ["O", 0.1072, 0.0022, 0.505], ["B", 0.3133, 0.6476, 0.533], ["B", 0.6923, 0.0372, 0.5552], ["O", 0.7424, 0.4858, 0.9521], ["O", 0.6269, 0.797, 0.8512], ["O", 0.229, 0.2869, 0.4528], ["O", 0.1297, 0.2369, 0.5061], ["O", 0.7767, 0.3262, 0.4465], ["O", 0.9222, 0.2151, 0.9013], ["O", 0.1174, 0.9522, 0.8607], ["O", 0.2004, 0.8488, 0.4843], ["O", 0.3728, 0.0081, 0.6141], ["B", 0.0796, 0.034, 0.4708], ["B", 0.4581, 0.5811, 0.6838], ["B", 0.5978, 0.6363, 0.4341], ["O", 0.9029, 0.492, 0.5699], ["O", 0.7944, 0.9542, 0.6957], ["O", 0.2746, 0.8055, 0.8031], ["O", 0.8617, 0.0379, 0.7479], ["O", 0.3939, 0.0261, 0.8381], ["O", 0.3689, 0.9879, 0.8999], ["B", 0.7584, 0.946, 0.5019], ["B", 0.0626, 0.047, 0.8691], ["B", 0.3838, 0.06, 0.8733], ["O", 0.1282, 0.4505, 0.5947], ["O", 0.9807, 0.7487, 0.7507], ["O", 0.9365, 0.8769, 0.7956], ["B", 0.3891, 0.8575, 0.7424], ["O", 0.6761, 0.2822, 0.5684], ["O", 0.3824, 0.1704, 0.8806], ["B", 0.805, 0.9385, 0.6597], ["B", 0.3783, 0.2457, 0.8535], ["O", 0.8354, 0.875, 0.4912], ["O", 0.7654, 0.4355, 0.7074], ["B", 0.5559, 0.7334, 0.488], ["B", 0.4217, 0.9226, 0.6801], ["B", 0.8278, 0.856, 0.7997], ["B", 0.9799, 0.6773, 0.6275], ["B", 0.5208, 0.2617, 0.7144], ["O", 0.5957, 0.7298, 0.4535], ["O", 0.0792, 0.055, 0.981], ["O", 0.4472, 0.8873, 0.7132], ["O", 0.6179, 0.6328, 0.9912], ["O", 0.5401, 0.5438, 0.4482], ["O", 0.088, 0.0112, 0.6466], ["B", 0.8307, 0.5837, 0.4798], ["B", 0.8296, 0.7964, 0.4651], ["O", 0.3922, 0.3078, 0.4864], ["B", 0.5421, 0.0975, 0.9517], ["O", 0.6117, 0.6757, 0.8098], ["O", 0.397, 0.4894, 0.6107], ["O", 0.1097, 0.6081, 0.4297], ["O", 0.2774, 0.8684, 0.7427], ["B", 0.1397, 0.2307, 0.6527], ["O", 0.1144, 0.8667, 0.7758], ["B", 0.7208, 0.9035, 0.6034], ["O", 0.7103, 0.1139, 0.7781], ["B", 0.4409, 0.0638, 0.6366], ["O", 0.3982, 0.2125, 0.819], ["B", 0.6962, 0.538, 0.9241], ["O", 0.6676, 0.9669, 0.4819], ["O", 0.9152, 0.3348, 0.9742], ["O", 0.2426, 0.6002, 0.6058], ["B", 0.1416, 0.5606, 0.6029], ["O", 0.2471, 0.8662, 0.6045], ["B", 0.0874, 0.8495, 0.8582], ["B", 0.104, 0.3291, 0.5238], ["O", 0.9017, 0.9671, 0.6428], ["B", 0.8648, 0.5696, 0.5453], ["O", 0.178, 0.8718, 0.5465], ["B", 0.0554, 0.3765, 0.819], ["B", 0.99, 0.9978, 0.6629], ["B", 0.0107, 0.9777, 0.9782], ["O", 0.2813, 0.4689, 0.9034], ["B", 0.1605, 0.9082, 0.5123], ["O", 0.3044, 0.3517, 0.704], ["B", 0.5302, 0.5389, 0.486], ["O", 0.0508, 0.2823, 0.837], ["O", 0.3945, 0.0733, 0.7765], ["O", 0.1141, 0.5579, 0.9182], ["O", 0.9508, 0.4064, 0.4339], ["B", 0.0598, 0.501, 0.7933], ["O", 0.9755, 0.4231, 0.7969], ["B", 0.7745, 0.0272, 0.7709], ["B", 0.8825, 0.1161, 0.8906], ["O", 0.0495, 0.3146, 0.5564], ["O", 0.276, 0.9668, 0.9547], ["O", 0.062, 0.7542, 0.8553], ["O", 0.6487, 0.6289, 0.4034], ["O", 0.9716, 0.5807, 0.7198], ["O", 0.804, 0.5171, 0.4527], ["B", 0.3244, 0.9121, 0.6255], ["O", 0.3681, 0.3808, 0.4263], ["O", 0.4055, 0.35, 0.9822], ["O", 0.9485, 0.8957, 0.9779], ["B", 0.9503, 0.5956, 0.6847], ["B", 0.9635, 0.3312, 0.6469], ["O", 0.3063, 0.7221, 0.4524], ["O", 0.9305, 0.403, 0.9154], ["O", 0.9786, 0.0173, 0.6987], ["O", 0.1392, 0.4531, 0.8152], ["B", 0.2814, 0.2419, 0.7035], ["O", 0.2436, 0.5305, 0.9624], ["O", 0.5204, 0.2691, 0.5295], ["O", 0.7601, 0.4112, 0.6044], ["O", 0.8908, 0.5163, 0.667], ["B", 0.1893, 0.9204, 0.5785], ["B", 0.3227, 0.3672, 0.4631], ["O", 0.9861, 0.5131, 0.9639], ["O", 0.7375, 0.4464, 0.7686], ["B", 0.3854, 0.7925, 0.8022], ["O", 0.954, 0.041, 0.8765], ["O", 0.123, 0.4313, 0.5127], ["B", 0.7435, 0.3837, 0.739], ["O", 0.4934, 0.9538, 0.4548], ["O", 0.8304, 0.6676, 0.5565], ["O", 0.8644, 0.5342, 0.5115], ["B", 0.05, 0.591, 0.9466], ["B", 0.5833, 0.6685, 0.9569], ["B", 0.1217, 0.0677, 0.617], ["B", 0.7193, 0.0688, 0.9246], ["O", 0.5383, 0.6342, 0.5045], ["O", 0.5208, 0.6326, 0.6652], ["O", 0.225, 0.5832, 0.5245], ["O", 0.713, 0.2866, 0.8034], ["O", 0.4732, 0.167, 0.6269], ["O", 0.4955, 0.3541, 0.64], ["B", 0.4787, 0.3408, 0.5053], ["O", 0.8321, 0.8207, 0.4299], ["O", 0.2185, 0.2038, 0.6761], ["O", 0.8204, 0.6926, 0.4787], ["B", 0.7283, 0.3977, 0.8016], ["O", 0.7287, 0.2721, 0.7403], ["B", 0.3594, 0.0088, 0.9359], ["O", 0.3774, 0.6141, 0.5614], ["B", 0.2219, 0.8455, 0.7737], ["O", 0.3489, 0.3498, 0.8598], ["O", 0.1334, 0.1233, 0.4558], ["O", 0.4941, 0.3706, 0.7182], ["O", 0.8934, 0.7324, 0.6139], ["O", 0.7172, 0.5114, 0.8894], ["O", 0.004, 0.9808, 0.4522], ["B", 0.8816, 0.3189, 0.898], ["O", 0.4426, 0.817, 0.7715], ["O", 0.9927, 0.6763, 0.6643], ["B", 0.5666, 0.9209, 0.479], ["B", 0.6049, 0.2235, 0.5466], ["B", 0.2671, 0.3813, 0.8827], ["O", 0.4345, 0.0739, 0.9537], ["O", 0.1737, 0.3186, 0.8849], ["O", 0.6232, 0.1438, 0.4286], ["B", 0.2794, 0.7688, 0.4833], ["B", 0.0519, 0.3804, 0.5844], ["O", 0.4381, 0.7559, 0.8316], ["O", 0.3185, 0.1679, 0.7274], ["O", 0.3334, 0.7391, 0.5146], ["B", 0.5084, 0.2478, 0.6492], ["O", 0.6786, 0.9972, 0.5892], ["O", 0.8715, 0.3288, 0.6666], ["B", 0.944, 0.417, 0.9513], ["B", 0.8454, 0.4119, 0.4443], ["O", 0.3874, 0.5234, 0.7022], ["O", 0.801, 0.3388, 0.874], ["B", 0.4065, 0.1465, 0.7493], ["B", 0.4885, 0.4277, 0.6124], ["O", 0.2865, 0.4674, 0.4782], ["B", 0.3963, 0.4125, 0.7087], ["O", 0.7311, 0.4602, 0.8309]]}, "definitions": "The barrier for holes is the channel's valence edge less the insulator's, and that for electrons is the insulator's conduction edge less the channel's. By our own rule, the glass's valence edge passes over one filled level for every 20 anions, which in oxides usually puts it 0.2 to 0.7 eV under the highest, and with nitrogen can put it further. Its conduction edge passes over up to as many empty levels that are spread over fewer than ten atoms.", "run_times": ["r²SCAN and HSE06 on the channel's crystal in our DFT code (8 atoms): 64 s on 16 vCPUs (AMD EPYC).", "melt, quench and vibrations of the glass with PET-MAD, 6 runs (130 atoms): 1,594 to 1,760 s each on 4 vCPUs (Intel Xeon).", "r²SCAN relaxation of the glass in our DFT code, 6 runs (130 atoms): 505 to 1,236 s each on 16 vCPUs (AMD EPYC, Intel Xeon).", "levels of the glass in our DFT code, once with HSE06 and twice with dielectric-dependent PBE0, 6 runs (130 atoms): 222 to 370 s each on 16 vCPUs (AMD EPYC, Intel Xeon).", "melt and quench of the insulator on the channel with PET-MAD, 10 runs (300 atoms): 920 to 3,719 s each on 16 vCPUs (AMD EPYC, Intel Xeon).", "r²SCAN relaxation of the stack in our DFT code, 10 runs (300 atoms): 306 to 922 s each on 16 vCPUs (AMD EPYC, Intel Xeon)."]}